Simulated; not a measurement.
{"material": "amorphous Al₂Hf₂O₇ on GaN", "family": "amorphous insulators on GaN and silicon carbide", "design": {"channel": "GaN", "host": "Hf", "guest": "Al", "share": 0.5, "nitrogen": 0}, "what": "one periodic stack of amorphous Al₂Hf₂O₇ and GaN(0001), with two interfaces", "formula": "Al20Ga120Hf20H18N120O79", "method": "Quenched from the melt with the learned potential PET-MAD, and partly relaxed in r²SCAN with the channel's inner planes held. The barriers use this stack's line-up, HSE06 edges for the channel, and dielectric-dependent PBE0 edges for the vibrating glass. The channel is two mirrored halves, whose backs are capped with hydrogen and face each other across a gap.", "check_against_measurements": {"summary": "Barriers for holes were compared with 18 photoemission values from three groups, mostly of simple oxides on GaN. A change of insulator within one group's values was 0.63 eV off, against 1.03 eV for predicting no change, but among the metal oxides alone it was hardly better than predicting no change. Barriers for electrons failed the same check (1.6 eV off, no better than no change), and oxynitrides, the interface's own dipole and the other properties are unchecked.", "properties": {"barrier for holes": {"bar": "missed, with an error in a change of 0.63 eV, where 0.5 was allowed and predicting no change gives 1.03", "least_change_taken_as_resolved": "0.65 eV"}}, "failed": {"barrier for electrons": "an error in a change of 1.63 eV, against a bar of 0.50 and 1.60 for predicting no change"}}, "known_limit": "Against 12 measured cases on GaN and SiC, ten of this method's conduction edges were within about 0.8 eV, as often high as low. MgO's was about 3 eV too low, and that of an oxide of Al and Ti 1.5 eV too high. So a change in the barrier for electrons between insulators was no better than predicting none.", "caveats": ["By our own rule, a cell is partly crystallised if its cations' strongest Bragg peak is over half a perfect crystal's. Glassy ones have 0.15 to 0.4 of it, and some lie between.", "The hybrid's gaps of these glasses can miss those of real films by about 2 eV either way. Silica's is 9.9 eV against a measured 8.9 (Afanas'ev and Stesmans, 2000), and MgO's barriers on GaN are 2.3 eV for holes and 0.1 for electrons, against a measured 1.2 and 2.8 (Supardan and colleagues, 2019)."], "against_photoemission": "This very pair wasn't compared. In the check's Al₂O₃ on GaN, the insulator's conduction edge over the channel's valence edge is 0.13 eV above the median of 3 series of measurements (whose values span 0.8 eV), and the barrier for holes is within 0.1 eV of the median of 2 series of measurements (whose values span 0.8 eV). In the check's Al₀.₆₄Ti₀.₃₆O₁.₆₈ on GaN, the insulator's conduction edge over the channel's valence edge is 1.55 eV above one group's measured value, and the barrier for holes is 0.66 eV above one group's measured value. In the check's HfO₂ on GaN, the barrier for holes is 0.31 eV above the median of 2 series of measurements (whose values span 1.3 eV). This design may miss by another amount.", "quench_ps": 13.8, "partly_crystallised": false, "strongest_bragg_peak_of_the_cations": 0.25, "barriers_ev": {"electrons": 2.354, "holes": 1.135}, "r2scan_gap_at_one_k_point_ev": 2.425, "largest_force_left_ev_angstrom": 0.079, "structure_from_learned_potential": {"lattice_angstrom": [[9.567, 5.524, 0.0], [-9.567, 5.524, 0.0], [0.0, 0.0, 43.944]], "sites_fractional": [["Ga", 0.9923, 0.4911, 0.6341], ["Ga", 0.1645, 0.8346, 0.6402], ["Ga", 0.9923, 0.9935, 0.6366], ["Ga", 0.1657, 0.3304, 0.6388], ["Ga", 0.3285, 0.6626, 0.639], ["Ga", 0.3342, 0.1628, 0.6398], ["Ga", 0.5012, 0.4964, 0.6403], ["Ga", 0.656, 0.8262, 0.6382], ["Ga", 0.5006, 0.9987, 0.6392], ["Ga", 0.6654, 0.3304, 0.6371], ["Ga", 0.8341, 0.6614, 0.636], ["Ga", 0.8347, 0.1621, 0.6397], ["N", 0.1618, 0.6651, 0.6247], ["N", 0.3336, 0.9973, 0.6247], ["N", 0.1658, 0.1625, 0.6252], ["N", 0.3345, 0.498, 0.6255], ["N", 0.4915, 0.83, 0.6233], ["N", 0.4971, 0.3306, 0.6241], ["N", 0.6656, 0.6624, 0.6245], ["N", 0.8245, 0.9923, 0.6234], ["N", 0.6678, 0.1639, 0.6247], ["N", 0.8284, 0.4948, 0.6213], ["N", 0.9992, 0.8308, 0.6231], ["N", 0.9993, 0.3256, 0.6226], ["Ga", 0.1669, 0.6678, 0.5797], ["Ga", 0.3336, 0.9996, 0.58], ["Ga", 0.1672, 0.1664, 0.5799], ["Ga", 0.3339, 0.5, 0.5801], ["Ga", 0.4988, 0.8333, 0.5793], ["Ga", 0.4994, 0.3332, 0.5796], ["Ga", 0.6662, 0.666, 0.5796], ["Ga", 0.8317, 0.9991, 0.5793], ["Ga", 0.6671, 0.166, 0.5798], ["Ga", 0.8323, 0.4993, 0.5779], ["Ga", 0.0006, 0.8331, 0.579], ["Ga", 0.9997, 0.3311, 0.5788], ["N", 0.0, 0.5, 0.5648], ["N", 0.1667, 0.8333, 0.5648], ["N", 0.0, 0.0, 0.5648], ["N", 0.1667, 0.3333, 0.5648], ["N", 0.3333, 0.6667, 0.5648], ["N", 0.3333, 0.1667, 0.5648], ["N", 0.5, 0.5, 0.5648], ["N", 0.6667, 0.8333, 0.5648], ["N", 0.5, 0.0, 0.5648], ["N", 0.6667, 0.3333, 0.5648], ["N", 0.8333, 0.6667, 0.5648], ["N", 0.8333, 0.1667, 0.5648], ["Ga", 0.0, 0.5, 0.5203], ["Ga", 0.1667, 0.8333, 0.5203], ["Ga", 0.0, 0.0, 0.5203], ["Ga", 0.1667, 0.3333, 0.5203], ["Ga", 0.3333, 0.6667, 0.5203], ["Ga", 0.3333, 0.1667, 0.5203], ["Ga", 0.5, 0.5, 0.5203], ["Ga", 0.6667, 0.8333, 0.5203], ["Ga", 0.5, 0.0, 0.5203], ["Ga", 0.6667, 0.3333, 0.5203], ["Ga", 0.8333, 0.6667, 0.5203], ["Ga", 0.8333, 0.1667, 0.5203], ["N", 0.1667, 0.6667, 0.5057], ["N", 0.3333, 1.0, 0.5057], ["N", 0.1667, 0.1667, 0.5057], ["N", 0.3333, 0.5, 0.5057], ["N", 0.5, 0.8333, 0.5057], ["N", 0.5, 0.3333, 0.5057], ["N", 0.6667, 0.6667, 0.5057], ["N", 0.8333, 1.0, 0.5057], ["N", 0.6667, 0.1667, 0.5057], ["N", 0.8333, 0.5, 0.5057], ["N", 0.0, 0.8333, 0.5057], ["N", 1.0, 0.3333, 0.5057], ["Ga", 0.1667, 0.6667, 0.4612], ["Ga", 0.3333, 1.0, 0.4612], ["Ga", 0.1667, 0.1667, 0.4612], ["Ga", 0.3333, 0.5, 0.4612], ["Ga", 0.5, 0.8333, 0.4612], ["Ga", 0.5, 0.3333, 0.4612], ["Ga", 0.6667, 0.6667, 0.4612], ["Ga", 0.8333, 1.0, 0.4612], ["Ga", 0.6667, 0.1667, 0.4612], ["Ga", 0.8333, 0.5, 0.4612], ["Ga", 0.0, 0.8333, 0.4612], ["Ga", 1.0, 0.3333, 0.4612], ["N", 0.0, 0.5, 0.4466], ["N", 0.1667, 0.8333, 0.4466], ["N", 0.0, 0.0, 0.4466], ["N", 0.1667, 0.3333, 0.4466], ["N", 0.3333, 0.6667, 0.4466], ["N", 0.3333, 0.1667, 0.4466], ["N", 0.5, 0.5, 0.4466], ["N", 0.6667, 0.8333, 0.4466], ["N", 0.5, 0.0, 0.4466], ["N", 0.6667, 0.3333, 0.4466], ["N", 0.8333, 0.6667, 0.4466], ["N", 0.8333, 0.1667, 0.4466], ["Ga", 0.0, 0.5, 0.4021], ["Ga", 0.1667, 0.8333, 0.4021], ["Ga", 0.0, 0.0, 0.4021], ["Ga", 0.1667, 0.3333, 0.4021], ["Ga", 0.3333, 0.6667, 0.4021], ["Ga", 0.3333, 0.1667, 0.4021], ["Ga", 0.5, 0.5, 0.4021], ["Ga", 0.6667, 0.8333, 0.4021], ["Ga", 0.5, 0.0, 0.4021], ["Ga", 0.6667, 0.3333, 0.4021], ["Ga", 0.8333, 0.6667, 0.4021], ["Ga", 0.8333, 0.1667, 0.4021], ["N", 0.1667, 0.6667, 0.3875], ["N", 0.3333, 1.0, 0.3875], ["N", 0.1667, 0.1667, 0.3875], ["N", 0.3333, 0.5, 0.3875], ["N", 0.5, 0.8333, 0.3875], ["N", 0.5, 0.3333, 0.3875], ["N", 0.6667, 0.6667, 0.3875], ["N", 0.8333, 1.0, 0.3875], ["N", 0.6667, 0.1667, 0.3875], ["N", 0.8333, 0.5, 0.3875], ["N", 0.0, 0.8333, 0.3875], ["N", 1.0, 0.3333, 0.3875], ["H", 0.3333, 1.0, 0.3643], ["H", 0.1667, 0.1667, 0.3643], ["H", 0.3333, 0.5, 0.3643], ["H", 0.5, 0.8333, 0.3643], ["H", 0.6667, 0.6667, 0.3643], ["H", 0.6667, 0.1667, 0.3643], ["H", 0.8333, 0.5, 0.3643], ["H", 0.0, 0.8333, 0.3643], ["H", 1.0, 0.3333, 0.3643], ["Ga", 0.0114, 0.5011, 0.9998], ["Ga", 0.1644, 0.8296, 0.9982], ["Ga", 0.0024, 0.0038, 0.995], ["Ga", 0.1713, 0.3371, 0.002], ["Ga", 0.3399, 0.6719, 0.0023], ["Ga", 0.3404, 0.1672, 0.0013], ["Ga", 0.5032, 0.5011, 0.0013], ["Ga", 0.6702, 0.8327, 0.0029], ["Ga", 0.5032, 0.0024, 0.0023], ["Ga", 0.6675, 0.3345, 0.9984], ["Ga", 0.8348, 0.6688, 0.9988], ["Ga", 0.8381, 0.1731, 0.0023], ["N", 0.1696, 0.6692, 0.0152], ["N", 0.3313, 0.9954, 0.0142], ["N", 0.17, 0.1666, 0.0135], ["N", 0.3391, 0.5046, 0.0161], ["N", 0.5058, 0.8373, 0.0161], ["N", 0.5055, 0.3363, 0.0157], ["N", 0.6708, 0.6667, 0.0154], ["N", 0.8375, 0.0034, 0.0141], ["N", 0.6686, 0.1704, 0.0155], ["N", 0.8395, 0.502, 0.0122], ["N", 0.0013, 0.8363, 0.0126], ["N", 0.0046, 0.3346, 0.0162], ["Ga", 0.1665, 0.6672, 0.0592], ["Ga", 0.3322, 0.9987, 0.059], ["Ga", 0.1663, 0.1657, 0.0583], ["Ga", 0.3343, 0.5006, 0.0598], ["Ga", 0.5007, 0.8338, 0.06], ["Ga", 0.5012, 0.3338, 0.0594], ["Ga", 0.6674, 0.6662, 0.0596], ["Ga", 0.8351, 0.0009, 0.0588], ["Ga", 0.6669, 0.1677, 0.0594], ["Ga", 0.8341, 0.5002, 0.0579], ["Ga", 0.0004, 0.8344, 0.0578], ["Ga", 0.0008, 0.3339, 0.0599], ["N", 0.0, 0.5, 0.0737], ["N", 0.1667, 0.8333, 0.0737], ["N", 0.0, 0.0, 0.0737], ["N", 0.1667, 0.3333, 0.0737], ["N", 0.3333, 0.6667, 0.0737], ["N", 0.3333, 0.1667, 0.0737], ["N", 0.5, 0.5, 0.0737], ["N", 0.6667, 0.8333, 0.0737], ["N", 0.5, 0.0, 0.0737], ["N", 0.6667, 0.3333, 0.0737], ["N", 0.8333, 0.6667, 0.0737], ["N", 0.8333, 0.1667, 0.0737], ["Ga", 0.0, 0.5, 0.1182], ["Ga", 0.1667, 0.8333, 0.1182], ["Ga", 0.0, 0.0, 0.1182], ["Ga", 0.1667, 0.3333, 0.1182], ["Ga", 0.3333, 0.6667, 0.1182], ["Ga", 0.3333, 0.1667, 0.1182], ["Ga", 0.5, 0.5, 0.1182], ["Ga", 0.6667, 0.8333, 0.1182], ["Ga", 0.5, 0.0, 0.1182], ["Ga", 0.6667, 0.3333, 0.1182], ["Ga", 0.8333, 0.6667, 0.1182], ["Ga", 0.8333, 0.1667, 0.1182], ["N", 0.1667, 0.6667, 0.1328], ["N", 0.3333, 1.0, 0.1328], ["N", 0.1667, 0.1667, 0.1328], ["N", 0.3333, 0.5, 0.1328], ["N", 0.5, 0.8333, 0.1328], ["N", 0.5, 0.3333, 0.1328], ["N", 0.6667, 0.6667, 0.1328], ["N", 0.8333, 1.0, 0.1328], ["N", 0.6667, 0.1667, 0.1328], ["N", 0.8333, 0.5, 0.1328], ["N", 0.0, 0.8333, 0.1328], ["N", 1.0, 0.3333, 0.1328], ["Ga", 0.1667, 0.6667, 0.1773], ["Ga", 0.3333, 1.0, 0.1773], ["Ga", 0.1667, 0.1667, 0.1773], ["Ga", 0.3333, 0.5, 0.1773], ["Ga", 0.5, 0.8333, 0.1773], ["Ga", 0.5, 0.3333, 0.1773], ["Ga", 0.6667, 0.6667, 0.1773], ["Ga", 0.8333, 1.0, 0.1773], ["Ga", 0.6667, 0.1667, 0.1773], ["Ga", 0.8333, 0.5, 0.1773], ["Ga", 0.0, 0.8333, 0.1773], ["Ga", 1.0, 0.3333, 0.1773], ["N", 0.0, 0.5, 0.1919], ["N", 0.1667, 0.8333, 0.1919], ["N", 0.0, 0.0, 0.1919], ["N", 0.1667, 0.3333, 0.1919], ["N", 0.3333, 0.6667, 0.1919], ["N", 0.3333, 0.1667, 0.1919], ["N", 0.5, 0.5, 0.1919], ["N", 0.6667, 0.8333, 0.1919], ["N", 0.5, 0.0, 0.1919], ["N", 0.6667, 0.3333, 0.1919], ["N", 0.8333, 0.6667, 0.1919], ["N", 0.8333, 0.1667, 0.1919], ["Ga", 0.0, 0.5, 0.2364], ["Ga", 0.1667, 0.8333, 0.2364], ["Ga", 0.0, 0.0, 0.2364], ["Ga", 0.1667, 0.3333, 0.2364], ["Ga", 0.3333, 0.6667, 0.2364], ["Ga", 0.3333, 0.1667, 0.2364], ["Ga", 0.5, 0.5, 0.2364], ["Ga", 0.6667, 0.8333, 0.2364], ["Ga", 0.5, 0.0, 0.2364], ["Ga", 0.6667, 0.3333, 0.2364], ["Ga", 0.8333, 0.6667, 0.2364], ["Ga", 0.8333, 0.1667, 0.2364], ["N", 0.1667, 0.6667, 0.251], ["N", 0.3333, 1.0, 0.251], ["N", 0.1667, 0.1667, 0.251], ["N", 0.3333, 0.5, 0.251], ["N", 0.5, 0.8333, 0.251], ["N", 0.5, 0.3333, 0.251], ["N", 0.6667, 0.6667, 0.251], ["N", 0.8333, 1.0, 0.251], ["N", 0.6667, 0.1667, 0.251], ["N", 0.8333, 0.5, 0.251], ["N", 0.0, 0.8333, 0.251], ["N", 1.0, 0.3333, 0.251], ["H", 0.3333, 1.0, 0.2742], ["H", 0.1667, 0.1667, 0.2742], ["H", 0.3333, 0.5, 0.2742], ["H", 0.5, 0.8333, 0.2742], ["H", 0.6667, 0.6667, 0.2742], ["H", 0.6667, 0.1667, 0.2742], ["H", 0.8333, 0.5, 0.2742], ["H", 0.0, 0.8333, 0.2742], ["H", 1.0, 0.3333, 0.2742], ["O", 0.419, 0.9343, 0.8108], ["Hf", 0.0264, 0.1499, 0.7084], ["Hf", 0.1138, 0.7007, 0.7568], ["Hf", 0.6556, 0.8539, 0.8809], ["Hf", 0.9664, 0.8272, 0.7046], ["O", 0.519, 0.9952, 0.6821], ["O", 0.437, 0.3679, 0.7493], ["O", 0.8202, 0.9889, 0.9084], ["O", 0.3303, 0.485, 0.9138], ["O", 0.0101, 0.8458, 0.9065], ["O", 0.1471, 0.3309, 0.681], ["Al", 0.2848, 0.0121, 0.7089], ["O", 0.6714, 0.3225, 0.9564], ["O", 0.9912, 0.2259, 0.8439], ["Hf", 0.0843, 0.5426, 0.8777], ["Al", 0.7341, 0.1844, 0.7702], ["Al", 0.9751, 0.6275, 0.8223], ["O", 0.7179, 0.2094, 0.7322], ["O", 0.6748, 0.2996, 0.7851], ["Hf", 0.3253, 0.1513, 0.8772], ["O", 0.4674, 0.3122, 0.8034], ["O", 0.8288, 0.1858, 0.96], ["O", 0.1849, 0.5515, 0.7491], ["O", 0.4716, 0.3028, 0.9083], ["O", 0.5106, 0.208, 0.8549], ["Al", 0.5929, 0.6541, 0.7022], ["O", 0.6266, 0.0049, 0.8579], ["O", 0.6176, 0.6694, 0.9018], ["O", 0.2257, 0.6569, 0.9106], ["O", 0.0545, 0.0936, 0.8079], ["O", 0.9743, 0.3588, 0.8986], ["Hf", 0.7457, 0.6988, 0.8166], ["O", 0.9614, 0.977, 0.6782], ["Al", 0.3946, 0.2033, 0.7698], ["O", 0.3796, 0.0313, 0.9105], ["O", 0.9316, 0.5637, 0.7799], ["O", 0.9404, 0.78, 0.8318], ["O", 0.9272, 0.559, 0.9153], ["O", 0.4963, 0.6774, 0.7321], ["O", 0.1377, 0.0358, 0.7201], ["Al", 0.0099, 0.0112, 0.9141], ["O", 0.5327, 0.8795, 0.9123], ["Hf", 0.0968, 0.3559, 0.7685], ["Al", 0.9463, 0.0416, 0.8392], ["Al", 0.6298, 0.1573, 0.8699], ["O", 0.6854, 0.0131, 0.7849], ["O", 0.6261, 0.9406, 0.7266], ["O", 0.2061, 0.3729, 0.9612], ["O", 0.4832, 0.7308, 0.8556], ["Hf", 0.696, 0.003, 0.9404], ["O", 0.9893, 0.0076, 0.9545], ["O", 0.307, 0.3114, 0.8582], ["Hf", 0.3442, 0.8486, 0.9307], ["Hf", 0.3343, 0.3227, 0.9363], ["O", 0.0229, 0.8159, 0.748], ["O", 0.9078, 0.2747, 0.7881], ["O", 0.1926, 0.157, 0.9123], ["Al", 0.6298, 0.3336, 0.8245], ["O", 0.6664, 0.8214, 0.96], ["O", 0.2529, 0.044, 0.7841], ["O", 0.6757, 0.3468, 0.6789], ["O", 0.7677, 0.5198, 0.8271], ["Al", 0.9799, 0.7191, 0.9336], ["Hf", 0.8614, 0.3664, 0.9319], ["Al", 0.7563, 0.4753, 0.7682], ["Hf", 0.559, 0.8877, 0.8183], ["O", 0.95, 0.4438, 0.6746], ["O", 0.0, 0.3105, 0.7272], ["O", 0.0034, 0.5909, 0.7187], ["O", 0.2868, 0.6457, 0.6817], ["O", 0.1484, 0.8021, 0.9552], ["O", 0.2265, 0.9744, 0.8503], ["O", 0.5186, 0.4877, 0.6843], ["Hf", 0.4367, 0.8059, 0.7089], ["O", 0.8949, 0.0104, 0.7393], ["O", 0.3851, 0.1925, 0.9608], ["O", 0.8347, 0.1331, 0.6815], ["O", 0.5417, 0.5464, 0.8336], ["O", 0.8613, 0.6493, 0.6776], ["O", 0.3673, 0.1661, 0.6815], ["Al", 0.519, 0.1933, 0.9329], ["O", 0.5657, 0.7291, 0.7927], ["O", 0.2496, 0.4059, 0.8014], ["O", 0.5106, 0.0001, 0.9597], ["O", 0.2968, 0.85, 0.7292], ["Al", 0.8374, 0.491, 0.6968], ["O", 0.822, 0.6806, 0.9554], ["Hf", 0.1088, 0.4873, 0.7032], ["O", 0.3375, 0.6866, 0.9609], ["Al", 0.9046, 0.309, 0.8277], ["O", 0.7681, 0.8883, 0.8404], ["O", 0.4244, 0.1402, 0.7346], ["O", 0.0404, 0.4787, 0.9587], ["Al", 0.2625, 0.9333, 0.8131], ["O", 0.0228, 0.0097, 0.8704], ["Al", 0.6867, 0.092, 0.7039], ["Hf", 0.522, 0.3248, 0.7097], ["O", 0.6685, 0.1885, 0.9098], ["O", 0.7455, 0.2705, 0.842], ["O", 0.0648, 0.6994, 0.8621], ["Al", 0.222, 0.5284, 0.9405], ["O", 0.2283, 0.4924, 0.8586], ["O", 0.1432, 0.7605, 0.8015], ["O", 0.0104, 0.4866, 0.8327], ["O", 0.7199, 0.4592, 0.7287], ["Al", 0.0484, 0.8539, 0.8652], ["Hf", 0.0482, 0.0049, 0.7686], ["Al", 0.6547, 0.6638, 0.9418], ["O", 0.1398, 0.2163, 0.752], ["Al", 0.1784, 0.3312, 0.8386], ["O", 0.5755, 0.7652, 0.6761], ["Hf", 0.465, 0.4877, 0.7891], ["Hf", 0.6988, 0.844, 0.7546], ["O", 0.846, 0.8506, 0.7837], ["Hf", 0.4223, 0.5352, 0.8716], ["O", 0.5192, 0.5102, 0.9591], ["O", 0.7572, 0.7483, 0.7199], ["O", 0.6711, 0.5722, 0.778], ["O", 0.1595, 0.873, 0.6815]]}, "structure_after_r2scan": {"lattice_angstrom": [[9.567, 5.524, 0.0], [-9.567, 5.524, 0.0], [0.0, 0.0, 43.944]], "sites_fractional": [["Ga", 0.992, 0.4918, 0.6343], ["Ga", 0.1629, 0.8348, 0.6403], ["Ga", 0.9919, 0.9947, 0.6363], ["Ga", 0.165, 0.3311, 0.6388], ["Ga", 0.328, 0.6635, 0.639], ["Ga", 0.334, 0.1626, 0.6399], ["Ga", 0.5, 0.4962, 0.6403], ["Ga", 0.6549, 0.8259, 0.6382], ["Ga", 0.4999, 0.999, 0.6389], ["Ga", 0.665, 0.3313, 0.6372], ["Ga", 0.8338, 0.6621, 0.6363], ["Ga", 0.8334, 0.1624, 0.6396], ["N", 0.1612, 0.6655, 0.6246], ["N", 0.3325, 0.997, 0.6245], ["N", 0.1659, 0.1634, 0.6252], ["N", 0.334, 0.4987, 0.6254], ["N", 0.4911, 0.8303, 0.6231], ["N", 0.4966, 0.3308, 0.6241], ["N", 0.6649, 0.6623, 0.6245], ["N", 0.8234, 0.9926, 0.6233], ["N", 0.6671, 0.1647, 0.6245], ["N", 0.8282, 0.4956, 0.6214], ["N", 0.9982, 0.8314, 0.623], ["N", 0.9985, 0.3261, 0.6227], ["Ga", 0.1667, 0.6679, 0.5798], ["Ga", 0.3334, 0.9995, 0.58], ["Ga", 0.1674, 0.1667, 0.58], ["Ga", 0.3339, 0.5001, 0.5802], ["Ga", 0.4986, 0.8333, 0.5793], ["Ga", 0.4993, 0.3333, 0.5798], ["Ga", 0.6662, 0.666, 0.5798], ["Ga", 0.8314, 0.9991, 0.5793], ["Ga", 0.667, 0.1662, 0.5798], ["Ga", 0.8322, 0.4994, 0.5781], ["Ga", 0.0004, 0.8331, 0.5791], ["Ga", 0.9996, 0.3313, 0.5789], ["N", 0.0, 0.5, 0.5648], ["N", 0.1667, 0.8333, 0.5648], ["N", 0.0, 0.0, 0.5648], ["N", 0.1667, 0.3333, 0.5648], ["N", 0.3333, 0.6667, 0.5648], ["N", 0.3333, 0.1667, 0.5648], ["N", 0.5, 0.5, 0.5648], ["N", 0.6667, 0.8333, 0.5648], ["N", 0.5, 0.0, 0.5648], ["N", 0.6667, 0.3333, 0.5648], ["N", 0.8333, 0.6667, 0.5648], ["N", 0.8333, 0.1667, 0.5648], ["Ga", 0.0, 0.5, 0.5203], ["Ga", 0.1667, 0.8333, 0.5203], ["Ga", 0.0, 0.0, 0.5203], ["Ga", 0.1667, 0.3333, 0.5203], ["Ga", 0.3333, 0.6667, 0.5203], ["Ga", 0.3333, 0.1667, 0.5203], ["Ga", 0.5, 0.5, 0.5203], ["Ga", 0.6667, 0.8333, 0.5203], ["Ga", 0.5, 0.0, 0.5203], ["Ga", 0.6667, 0.3333, 0.5203], ["Ga", 0.8333, 0.6667, 0.5203], ["Ga", 0.8333, 0.1667, 0.5203], ["N", 0.1667, 0.6667, 0.5057], ["N", 0.3333, 1.0, 0.5057], ["N", 0.1667, 0.1667, 0.5057], ["N", 0.3333, 0.5, 0.5057], ["N", 0.5, 0.8333, 0.5057], ["N", 0.5, 0.3333, 0.5057], ["N", 0.6667, 0.6667, 0.5057], ["N", 0.8333, 1.0, 0.5057], ["N", 0.6667, 0.1667, 0.5057], ["N", 0.8333, 0.5, 0.5057], ["N", 0.0, 0.8333, 0.5057], ["N", 1.0, 0.3333, 0.5057], ["Ga", 0.1667, 0.6667, 0.4612], ["Ga", 0.3333, 1.0, 0.4612], ["Ga", 0.1667, 0.1667, 0.4612], ["Ga", 0.3333, 0.5, 0.4612], ["Ga", 0.5, 0.8333, 0.4612], ["Ga", 0.5, 0.3333, 0.4612], ["Ga", 0.6667, 0.6667, 0.4612], ["Ga", 0.8333, 1.0, 0.4612], ["Ga", 0.6667, 0.1667, 0.4612], ["Ga", 0.8333, 0.5, 0.4612], ["Ga", 0.0, 0.8333, 0.4612], ["Ga", 1.0, 0.3333, 0.4612], ["N", 0.0, 0.5, 0.4466], ["N", 0.1667, 0.8333, 0.4466], ["N", 0.0, 0.0, 0.4466], ["N", 0.1667, 0.3333, 0.4466], ["N", 0.3333, 0.6667, 0.4466], ["N", 0.3333, 0.1667, 0.4466], ["N", 0.5, 0.5, 0.4466], ["N", 0.6667, 0.8333, 0.4466], ["N", 0.5, 0.0, 0.4466], ["N", 0.6667, 0.3333, 0.4466], ["N", 0.8333, 0.6667, 0.4466], ["N", 0.8333, 0.1667, 0.4466], ["Ga", 0.0, 0.5, 0.4021], ["Ga", 0.1667, 0.8333, 0.4021], ["Ga", 0.0, 0.0, 0.4021], ["Ga", 0.1667, 0.3333, 0.4021], ["Ga", 0.3333, 0.6667, 0.4021], ["Ga", 0.3333, 0.1667, 0.4021], ["Ga", 0.5, 0.5, 0.4021], ["Ga", 0.6667, 0.8333, 0.4021], ["Ga", 0.5, 0.0, 0.4021], ["Ga", 0.6667, 0.3333, 0.4021], ["Ga", 0.8333, 0.6667, 0.4021], ["Ga", 0.8333, 0.1667, 0.4021], ["N", 0.1667, 0.6667, 0.3875], ["N", 0.3333, 1.0, 0.3875], ["N", 0.1667, 0.1667, 0.3875], ["N", 0.3333, 0.5, 0.3875], ["N", 0.5, 0.8333, 0.3875], ["N", 0.5, 0.3333, 0.3875], ["N", 0.6667, 0.6667, 0.3875], ["N", 0.8333, 1.0, 0.3875], ["N", 0.6667, 0.1667, 0.3875], ["N", 0.8333, 0.5, 0.3875], ["N", 0.0, 0.8333, 0.3875], ["N", 1.0, 0.3333, 0.3875], ["H", 0.3333, 1.0, 0.3643], ["H", 0.1667, 0.1667, 0.3643], ["H", 0.3333, 0.5, 0.3643], ["H", 0.5, 0.8333, 0.3643], ["H", 0.6667, 0.6667, 0.3643], ["H", 0.6667, 0.1667, 0.3643], ["H", 0.8333, 0.5, 0.3643], ["H", 0.0, 0.8333, 0.3643], ["H", 1.0, 0.3333, 0.3643], ["Ga", 0.0117, 0.5026, 0.9995], ["Ga", 0.164, 0.8312, 0.9981], ["Ga", 0.0025, 0.0056, 0.995], ["Ga", 0.1716, 0.3388, 0.0018], ["Ga", 0.34, 0.6738, 0.0022], ["Ga", 0.3402, 0.1691, 0.0012], ["Ga", 0.5037, 0.5033, 0.0011], ["Ga", 0.6704, 0.835, 0.0025], ["Ga", 0.503, 0.0041, 0.0022], ["Ga", 0.6675, 0.3361, 0.9983], ["Ga", 0.8348, 0.6709, 0.9987], ["Ga", 0.8385, 0.175, 0.002], ["N", 0.1698, 0.6707, 0.0151], ["N", 0.3315, 0.9972, 0.0141], ["N", 0.1701, 0.1684, 0.0134], ["N", 0.3398, 0.5066, 0.016], ["N", 0.5062, 0.8392, 0.016], ["N", 0.5058, 0.3384, 0.0155], ["N", 0.6712, 0.6691, 0.0153], ["N", 0.8377, 0.0053, 0.014], ["N", 0.6688, 0.172, 0.0154], ["N", 0.8399, 0.5039, 0.0119], ["N", 0.0013, 0.8379, 0.0127], ["N", 0.0049, 0.3363, 0.016], ["Ga", 0.1665, 0.6673, 0.0591], ["Ga", 0.3322, 0.9989, 0.0589], ["Ga", 0.1663, 0.166, 0.0582], ["Ga", 0.3344, 0.5009, 0.0597], ["Ga", 0.5007, 0.834, 0.0599], ["Ga", 0.5013, 0.3342, 0.0593], ["Ga", 0.6674, 0.6665, 0.0595], ["Ga", 0.8351, 0.0011, 0.0586], ["Ga", 0.6669, 0.1679, 0.0593], ["Ga", 0.8342, 0.5005, 0.0578], ["Ga", 0.0003, 0.8345, 0.0577], ["Ga", 0.0008, 0.334, 0.0598], ["N", 0.0, 0.5, 0.0737], ["N", 0.1667, 0.8333, 0.0737], ["N", 0.0, 0.0, 0.0737], ["N", 0.1667, 0.3333, 0.0737], ["N", 0.3333, 0.6667, 0.0737], ["N", 0.3333, 0.1667, 0.0737], ["N", 0.5, 0.5, 0.0737], ["N", 0.6667, 0.8333, 0.0737], ["N", 0.5, 0.0, 0.0737], ["N", 0.6667, 0.3333, 0.0737], ["N", 0.8333, 0.6667, 0.0737], ["N", 0.8333, 0.1667, 0.0737], ["Ga", 0.0, 0.5, 0.1182], ["Ga", 0.1667, 0.8333, 0.1182], ["Ga", 0.0, 0.0, 0.1182], ["Ga", 0.1667, 0.3333, 0.1182], ["Ga", 0.3333, 0.6667, 0.1182], ["Ga", 0.3333, 0.1667, 0.1182], ["Ga", 0.5, 0.5, 0.1182], ["Ga", 0.6667, 0.8333, 0.1182], ["Ga", 0.5, 0.0, 0.1182], ["Ga", 0.6667, 0.3333, 0.1182], ["Ga", 0.8333, 0.6667, 0.1182], ["Ga", 0.8333, 0.1667, 0.1182], ["N", 0.1667, 0.6667, 0.1328], ["N", 0.3333, 1.0, 0.1328], ["N", 0.1667, 0.1667, 0.1328], ["N", 0.3333, 0.5, 0.1328], ["N", 0.5, 0.8333, 0.1328], ["N", 0.5, 0.3333, 0.1328], ["N", 0.6667, 0.6667, 0.1328], ["N", 0.8333, 1.0, 0.1328], ["N", 0.6667, 0.1667, 0.1328], ["N", 0.8333, 0.5, 0.1328], ["N", 0.0, 0.8333, 0.1328], ["N", 1.0, 0.3333, 0.1328], ["Ga", 0.1667, 0.6667, 0.1773], ["Ga", 0.3333, 1.0, 0.1773], ["Ga", 0.1667, 0.1667, 0.1773], ["Ga", 0.3333, 0.5, 0.1773], ["Ga", 0.5, 0.8333, 0.1773], ["Ga", 0.5, 0.3333, 0.1773], ["Ga", 0.6667, 0.6667, 0.1773], ["Ga", 0.8333, 1.0, 0.1773], ["Ga", 0.6667, 0.1667, 0.1773], ["Ga", 0.8333, 0.5, 0.1773], ["Ga", 0.0, 0.8333, 0.1773], ["Ga", 1.0, 0.3333, 0.1773], ["N", 0.0, 0.5, 0.1919], ["N", 0.1667, 0.8333, 0.1919], ["N", 0.0, 0.0, 0.1919], ["N", 0.1667, 0.3333, 0.1919], ["N", 0.3333, 0.6667, 0.1919], ["N", 0.3333, 0.1667, 0.1919], ["N", 0.5, 0.5, 0.1919], ["N", 0.6667, 0.8333, 0.1919], ["N", 0.5, 0.0, 0.1919], ["N", 0.6667, 0.3333, 0.1919], ["N", 0.8333, 0.6667, 0.1919], ["N", 0.8333, 0.1667, 0.1919], ["Ga", 0.0, 0.5, 0.2364], ["Ga", 0.1667, 0.8333, 0.2364], ["Ga", 0.0, 0.0, 0.2364], ["Ga", 0.1667, 0.3333, 0.2364], ["Ga", 0.3333, 0.6667, 0.2364], ["Ga", 0.3333, 0.1667, 0.2364], ["Ga", 0.5, 0.5, 0.2364], ["Ga", 0.6667, 0.8333, 0.2364], ["Ga", 0.5, 0.0, 0.2364], ["Ga", 0.6667, 0.3333, 0.2364], ["Ga", 0.8333, 0.6667, 0.2364], ["Ga", 0.8333, 0.1667, 0.2364], ["N", 0.1667, 0.6667, 0.251], ["N", 0.3333, 1.0, 0.251], ["N", 0.1667, 0.1667, 0.251], ["N", 0.3333, 0.5, 0.251], ["N", 0.5, 0.8333, 0.251], ["N", 0.5, 0.3333, 0.251], ["N", 0.6667, 0.6667, 0.251], ["N", 0.8333, 1.0, 0.251], ["N", 0.6667, 0.1667, 0.251], ["N", 0.8333, 0.5, 0.251], ["N", 0.0, 0.8333, 0.251], ["N", 1.0, 0.3333, 0.251], ["H", 0.3333, 1.0, 0.2742], ["H", 0.1667, 0.1667, 0.2742], ["H", 0.3333, 0.5, 0.2742], ["H", 0.5, 0.8333, 0.2742], ["H", 0.6667, 0.6667, 0.2742], ["H", 0.6667, 0.1667, 0.2742], ["H", 0.8333, 0.5, 0.2742], ["H", 0.0, 0.8333, 0.2742], ["H", 1.0, 0.3333, 0.2742], ["O", 0.4196, 0.9422, 0.8102], ["Hf", 0.0272, 0.1534, 0.7085], ["Hf", 0.1111, 0.7034, 0.757], ["Hf", 0.6546, 0.8594, 0.8806], ["Hf", 0.9618, 0.8324, 0.7046], ["O", 0.5182, 0.9955, 0.6816], ["O", 0.433, 0.37, 0.7491], ["O", 0.8193, 0.9939, 0.9083], ["O", 0.3303, 0.4901, 0.9137], ["O", 0.0089, 0.8507, 0.9063], ["O", 0.1469, 0.3337, 0.6808], ["Al", 0.2822, 0.0123, 0.709], ["O", 0.6697, 0.325, 0.9563], ["O", 0.9908, 0.2318, 0.8436], ["Hf", 0.0808, 0.5472, 0.8777], ["Al", 0.7323, 0.1897, 0.7701], ["Al", 0.9733, 0.6327, 0.8224], ["O", 0.7161, 0.2124, 0.7319], ["O", 0.6747, 0.3055, 0.7851], ["Hf", 0.3233, 0.1559, 0.877], ["O", 0.4655, 0.3154, 0.8032], ["O", 0.8287, 0.1902, 0.9598], ["O", 0.1842, 0.5548, 0.7491], ["O", 0.4719, 0.3068, 0.9082], ["O", 0.5093, 0.2128, 0.8549], ["Al", 0.5868, 0.6521, 0.7021], ["O", 0.6252, 0.01, 0.8576], ["O", 0.618, 0.6754, 0.9016], ["O", 0.2246, 0.6604, 0.9104], ["O", 0.0497, 0.0945, 0.8077], ["O", 0.9654, 0.3602, 0.8974], ["Hf", 0.7437, 0.7029, 0.8167], ["O", 0.962, 0.9825, 0.6777], ["Al", 0.39, 0.206, 0.7699], ["O", 0.3771, 0.0343, 0.9104], ["O", 0.9288, 0.5706, 0.7802], ["O", 0.9392, 0.786, 0.8316], ["O", 0.9263, 0.5639, 0.9157], ["O", 0.4923, 0.6781, 0.732], ["O", 0.138, 0.0399, 0.7198], ["Al", 0.0098, 0.0163, 0.914], ["O", 0.531, 0.8842, 0.9119], ["Hf", 0.0947, 0.3584, 0.7687], ["Al", 0.9454, 0.0476, 0.8393], ["Al", 0.629, 0.1623, 0.8697], ["O", 0.6856, 0.0187, 0.7844], ["O", 0.625, 0.9426, 0.7262], ["O", 0.2071, 0.377, 0.9612], ["O", 0.4832, 0.7362, 0.8552], ["Hf", 0.6945, 0.0085, 0.94], ["O", 0.9898, 0.0112, 0.9545], ["O", 0.3056, 0.3166, 0.8582], ["Hf", 0.3435, 0.8521, 0.9303], ["Hf", 0.3353, 0.328, 0.9361], ["O", 0.0224, 0.819, 0.7472], ["O", 0.9058, 0.28, 0.7879], ["O", 0.1918, 0.1626, 0.9123], ["Al", 0.6278, 0.3379, 0.8244], ["O", 0.6656, 0.8263, 0.9596], ["O", 0.2493, 0.0469, 0.7842], ["O", 0.6761, 0.3498, 0.6789], ["O", 0.7655, 0.5245, 0.8272], ["Al", 0.9792, 0.725, 0.9337], ["Hf", 0.8601, 0.3709, 0.9318], ["Al", 0.7542, 0.4803, 0.7683], ["Hf", 0.5589, 0.894, 0.8177], ["O", 0.9513, 0.4492, 0.6747], ["O", 0.9992, 0.3122, 0.7273], ["O", 0.9988, 0.5873, 0.7198], ["O", 0.2846, 0.6485, 0.6814], ["O", 0.1463, 0.8047, 0.9552], ["O", 0.2255, 0.9785, 0.8502], ["O", 0.5148, 0.4862, 0.6841], ["Hf", 0.4349, 0.8081, 0.7089], ["O", 0.8938, 0.005, 0.7376], ["O", 0.3832, 0.1956, 0.9606], ["O", 0.8325, 0.136, 0.6813], ["O", 0.5391, 0.5504, 0.8333], ["O", 0.8616, 0.6525, 0.6777], ["O", 0.3695, 0.1651, 0.6812], ["Al", 0.5164, 0.1955, 0.9329], ["O", 0.5633, 0.7332, 0.7923], ["O", 0.2475, 0.4096, 0.8015], ["O", 0.5087, 0.0041, 0.9596], ["O", 0.294, 0.8532, 0.7286], ["Al", 0.8365, 0.4939, 0.6972], ["O", 0.8211, 0.6856, 0.9554], ["Hf", 0.1078, 0.4894, 0.7037], ["O", 0.338, 0.6909, 0.9608], ["Al", 0.9035, 0.3145, 0.8276], ["O", 0.7672, 0.895, 0.8401], ["O", 0.4211, 0.1414, 0.7351], ["O", 0.0408, 0.4818, 0.9583], ["Al", 0.2618, 0.9376, 0.8132], ["O", 0.0231, 0.0161, 0.8703], ["Al", 0.6849, 0.0945, 0.7037], ["Hf", 0.5209, 0.3245, 0.7101], ["O", 0.6656, 0.1899, 0.9097], ["O", 0.7439, 0.275, 0.8417], ["O", 0.0617, 0.7042, 0.8622], ["Al", 0.2232, 0.5329, 0.9404], ["O", 0.227, 0.4987, 0.8588], ["O", 0.1427, 0.7648, 0.8016], ["O", 0.0094, 0.4919, 0.8325], ["O", 0.7171, 0.4623, 0.7288], ["Al", 0.0466, 0.8592, 0.8651], ["Hf", 0.045, 0.006, 0.7688], ["Al", 0.6544, 0.6693, 0.9415], ["O", 0.1356, 0.217, 0.7523], ["Al", 0.1778, 0.3382, 0.8389], ["O", 0.5712, 0.7634, 0.6758], ["Hf", 0.4624, 0.4913, 0.7888], ["Hf", 0.6962, 0.844, 0.754], ["O", 0.8431, 0.8509, 0.783], ["Hf", 0.4221, 0.5418, 0.8712], ["O", 0.5199, 0.5154, 0.9589], ["O", 0.7515, 0.7468, 0.7193], ["O", 0.6682, 0.5759, 0.778], ["O", 0.155, 0.8746, 0.6812]]}, "definitions": "The barrier for holes is the channel's valence edge less the insulator's, and that for electrons is the insulator's conduction edge less the channel's. By our own rule, the glass's valence edge passes over one filled level for every 20 anions, which in oxides usually puts it 0.2 to 0.7 eV under the highest, and with nitrogen can put it further. Its conduction edge passes over up to as many empty levels that are spread over fewer than ten atoms.", "run_times": ["r²SCAN and HSE06 on the channel's crystal (4 atoms): 11 s on 16 vCPUs (Intel Xeon).", "melt, quench and vibrations of the glass with PET-MAD, 6 runs (110 atoms): 1,183 to 3,055 s each on 4 vCPUs (AMD EPYC, Intel Xeon).", "r²SCAN relaxation of the glass in the DFT code, 6 runs (110 atoms): 103 to 421 s each on 16 vCPUs (AMD EPYC, Intel Xeon).", "levels of the glass in the DFT code, once with HSE06 and twice with dielectric-dependent PBE0, 6 runs (110 atoms): 289 to 497 s each on 16 vCPUs (AMD EPYC).", "melt and quench of the insulator on the channel with PET-MAD, 10 runs (287 atoms): 749 to 2,307 s each on 16 vCPUs (AMD EPYC, Intel Xeon).", "r²SCAN relaxation of the stack in the DFT code, 10 runs (377 atoms): 410 to 819 s each on 16 vCPUs (AMD EPYC, Intel Xeon)."]}